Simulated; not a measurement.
{"fragment": "Ir(C2H4)2Cp", "formula": "IrC9H13", "covered_by": "CO*, 8 in the cell, or 4.4 a nm²", "abbreviations": {"Cp": "cyclopentadienyl, C5H5"}, "face": "Ir(211)", "about": "Part of a network of reactions for the thermal atomic layer deposition of Ir on itself. The slab was cut from the crystal at rev-vdW-DF2's lattice (a = 3.859 Å), and is 8.5 Å thick, with its lowest 50% of atoms held. It has (111) terraces three atoms wide, between (100) steps. In rev-vdW-DF2's tests of this slab with Cl, CO and an adatom, a finer k-mesh than the energies' moved an energy of adsorption by up to 0.008 eV (0.4%), a wider cell (where the site was the same) by 0.009 eV (0.5%), and more held layers by 0.02 eV (1.2%), where the percentages are of those energies' mean size.", "method": "Plane-wave PAW DFT in our DFT code. rev-vdW-DF2 made the structures and vibrations, from starts that learned potentials proposed, and r²SCAN+rVV10, optB88-vdW and RPBE are single points on those structures. optB88-vdW is close kin to rev-vdW-DF2, so their agreement shows little. RPBE has no dispersion, so it binds large fragments too weakly, to the slab and to each other. A star marks what is adsorbed. Energies are electronic, with no zero-point energy unless they say so. PET-MAD ran with D3 dispersion. The slab is Ir120, with its lowest 60 atoms held, in a cell of 1.82 nm² by 30 Å, with a dipole correction. Its k-mesh is 2×2 shifted for structures and 2×2 shifted for energies, which are extrapolated from a Gaussian smearing of 0.2 eV. Each energy had a search for lower electronic states. rev-vdW-DF2's also tested for a magnet, and the other methods have spin only where it found one. In a bond or a structure the slab's atoms are marked (s) and the layer's (l), and z is from the slab's highest atom under the layer alone. Atoms count as bonded within 1.22 times the sum of their covalent radii plus 0.1 Å, and hollows of different stacking aren't told apart. Wavenumbers are with the slab held still, so by the reduced mass the stretch of a bond to one of its atoms is too low, by up to about half where that atom is much the lighter. The layer is held still too, so the stretch of a heavy atom's bond to one of its light atoms can be several times too low. The layer's copies are spectators, and whatever the equation names is added to them. Every structure has that same count, which stay whole on the slab but are arranged anew, and its energy is taken against the layer alone, as its own search arranged it, which needn't be the lowest way. What is added can squeeze the spectators into the rest of a small cell, which can cost more than on a wide face at this coverage. Only a metal atom that is added, bare or in a complex, may bond to spectators, and not if one of its ligands is their like. Any other bond to one counts as another species, and so as another step. Whether such a layer would form, or last at a process's temperature, isn't tested here.", "the_layer_alone_in_rev-vdW-DF2": {"copies_by_their_bonds": {"C to 1 Ir": 5, "C to 2 Ir": 3}}, "known_errors": ["Against 9 binding energies of H, O and small molecules on Ru, Rh and Ir, derived from measurements, the mean absolute error was 0.33 eV (29% of the mean size) in rev-vdW-DF2, 0.49 (43%) in r²SCAN+rVV10, 0.33 (29%) in optB88-vdW and 0.29 (25%) in RPBE. In rev-vdW-DF2, all of them were too strong. RPBE's error is mostly that of NH₃ and two alkanes, which it binds too weakly or not at all. In rev-vdW-DF2, 7 differences between them of over 0.2 eV (0.61 on average) were 25% off, and 100% had the right sign. So rev-vdW-DF2 missed our pass mark (0.2 eV and 25%, with differences under 50% off and 85% right in sign). Trends between faces are barely tested. No measured case had a halogen, a precursor or a large ligand, or was on Mo or a compound.", "In all 26 whole reactions that were checked against tabulated enthalpies (of metal halides, carbonyls and RuO₄), all four methods put the way from the gaseous precursor to the film too far uphill, by a mean 1.6 to 1.9 eV a molecule (47% to 57% of the mean size). Their spread doesn't show this error, and how it's shared among the steps is unknown.", "That check is of clean faces. Among spectators only two values were checked, water's binding among O on Ru and CO's barrier to burning among O on Rh (with 0.44 of a layer, against the measured 0.5), and the mean absolute error was 0.18 eV (20% of the mean size) in rev-vdW-DF2, 0.33 (37%) in r²SCAN+rVV10, 0.18 (21%) in optB88-vdW and 0.27 (30%) in RPBE. These are too few for a pass.", "A lower arrangement may exist. A fragment that is no step's reactant has seldom had such a start.", "Of 161 random states and tops on covered faces, a search twice as long from another seed found one lower by over 0.1 eV for 29 (18%), by 1.12 eV at most, and only a higher one for 25. It found one for 1 of the 2 that had none.", "In 14 random cases with no spin in the narrower cells, VASP's r²SCAN+rVV10 gave the saddles' heights over their two ends within 0.008 eV of this program's on average (1.0% of their mean size), and 0.04 eV at worst."], "search": "The learned potential PET-MAD relaxed 56 starts, and then 48 changes to the lowest. The starts brought the free molecule down onto the layer or into a hole in it, or took its poses from the clean face, so a lower form may lie behind a barrier. One more had DFT's state on the clean face, held while the spectators settled. Some were set aside, as it broke up (1 start). Another learned potential relaxed the lowest again. DFT relaxed 6 of the proposed structures.", "reaction": "Ir(C2H4)2Cp(g) → Ir(C2H4)2(Cp)*", "its_energy_eV": {"covered": {"rev-vdW-DF2": -3.57, "r²SCAN+rVV10": -4.31, "optB88-vdW": -3.57, "RPBE": -0.35, "range": "3.96 eV, 134% of their mean size (0.74 eV without RPBE)", "signs": "agree"}}, "in_rev-vdW-DF2": {"bonded": "Ir to 5 Ir; C to 1 Ir (×6)", "bonded_on_the_clean_face": "Ir to 5 Ir; C to 1 Ir (×6); H to 1 Ir", "bonds_to_the_slab_Å": {"Ir1–Ir(s)": [2.59, 2.75, 2.75, 2.86, 2.9], "C2–Ir(s)": [2.1], "C11–Ir(s)": [2.09], "C14–Ir(s)": [2.21], "C18–Ir(s)": [2.22], "C20–Ir(s)": [2.18], "C22–Ir(s)": [2.19]}, "own_bonds_Å": {"C2–H3": 1.16, "Ir1–C5": 2.14, "C2–C5": 1.5, "Ir1–C8": 2.15, "C8–C11": 1.5, "C11–H13": 1.17, "Ir1–C16": 2.28, "C14–C16": 1.52, "C16–C18": 1.52, "C18–C20": 1.44, "C14–C22": 1.44, "C20–C22": 1.47}, "bader_charge_e": -0.16, "bader_charges_e": {"Ir1": 0.32, "C2": -0.16, "C5": -0.09, "C8": -0.09, "C11": -0.17, "C14": -0.09, "C16": -0.1, "C18": -0.09, "C20": -0.09, "C22": -0.09}, "work_function_eV": {"the_layer_alone": 6.37, "with_it": 5.34}, "wavenumbers_cm-1": "61 64 75 79 130 181 182 189 193 228 232 266 306 380 403 435 440 494 502 525 528 577 583 664 676 738 744 810 821 839 909 916 944 946 964 973 978 982 993 1030 1046 1049 1062 1109 1126 1152 1155 1178 1236 1292 1295 1296 1321 1350 1371 1376 2249 2304 2887 2916 2918 2949 2956 2992 2996 3091 3094 3100 3111", "to_the_nearest_spectators_Å": ["H23–O(l) 2.46", "H23–O(l) 2.78", "H7–O(l) 3.04"], "structure_Å": "Ir1 0.00 0.00 0.79; C2 -1.27 -2.58 1.70; H3 -1.01 -3.71 1.68; H4 -2.11 -2.50 2.41; C5 -0.07 -1.75 2.02; H6 -0.09 -1.39 3.06; H7 0.87 -2.28 1.83; C8 -0.75 1.59 2.02; H9 -0.62 1.26 3.06; H10 -0.08 2.45 1.81; C11 -2.18 1.89 1.68; H12 -2.91 1.51 2.41; H13 -2.37 3.04 1.65; C14 2.65 1.73 1.83; H15 2.12 2.63 2.16; C16 1.95 0.39 1.90; H17 1.50 0.30 2.91; C18 3.11 -0.58 1.83; H19 2.98 -1.61 2.16; C20 4.36 0.12 2.02; H21 5.25 -0.29 2.49; C22 4.07 1.56 2.02; H23 4.74 2.29 2.49; Ir(s) -0.49 1.30 -1.58; Ir(s) 0.07 -1.40 -1.58; Ir(s) 1.91 0.38 -0.92; Ir(s) -2.59 0.84 -0.07; Ir(s) -2.07 -1.83 -0.09; Ir(s) 3.72 2.12 -0.07; Ir(s) 4.26 -0.52 -0.06; O(l) 4.03 4.61 2.84; O(l) 7.46 1.81 2.17; O(l) 2.05 -5.06 2.19"}, "doubts": ["Some of these results are doubtful; see the notes after them."], "notes_on_the_results": {"doubts": ["Ir(C2H4)2(Cp)* has a ring that lies on the surface, and holds its Ir by only one carbon, so it's well on the way to splitting.", "Ir(C2H4)2(Cp)* on the clean face has a ring that lies on the slab, and holds its Ir by only one carbon, so it's well on the way to splitting.", "In rev-vdW-DF2 1 of 5 starts of Ir(C2H4)2(Cp)* on the clean face didn't stay as they were. The lowest of those became Ir(CH2CH)(C2H4)(Cp)* + H*, 0.21 eV above the given state, which may be short-lived.", "On PET-MAD 14 of 112 starts of Ir(C2H4)2(Cp)* on the clean face broke up, so it may split as it lands. Its state is only the lowest that stayed whole."]}, "run_times": ["a search for a fragment's layers with the learned potential PET-MAD (196 atoms): 5,091 s on 16 vCPUs (AMD EPYC).", "anneals by molecular dynamics, and relaxations with a learned potential, and not DFT (136 atoms): 164 s on one shared H100.", "relaxations with a learned potential, and not DFT, 2 runs (136 to 159 atoms): 2 s each on one shared H100.", "rev-vdW-DF2 relaxation of a slab in our DFT code, 10 runs (136 to 159 atoms): 426 to 2,473 s each on 16 vCPUs (AMD EPYC, Intel Xeon).", "rev-vdW-DF2 single point on a slab in our DFT code, with a search for lower electronic states, 7 runs (136 to 159 atoms): 117 to 1,499 s each on 16 vCPUs (AMD EPYC, Intel Xeon).", "a search for a fragment's poses with the learned potential PET-MAD (143 atoms): 3,011 s on 16 vCPUs (Intel Xeon).", "a search for a fragment's poses among spectators with the learned potential PET-MAD (159 atoms): 2,330 s on 16 vCPUs (Intel Xeon).", "a search for spectators' places around a held fragment with the learned potential PET-MAD (159 atoms): 181 s on 16 vCPUs (AMD EPYC).", "r²SCAN+rVV10 single point on a slab in our DFT code, with a search for lower electronic states, 4 runs (136 to 159 atoms): 290 to 616 s each on 16 vCPUs (AMD EPYC, Intel Xeon).", "optB88-vdW single point on a slab in our DFT code, with a search for lower electronic states, 4 runs (136 to 159 atoms): 113 to 381 s each on 16 vCPUs (AMD EPYC, Intel Xeon).", "RPBE single point on a slab in our DFT code, with a search for lower electronic states, 4 runs (136 to 159 atoms): 92 to 101 s each on 16 vCPUs (AMD EPYC, Intel Xeon).", "rev-vdW-DF2 force constants of an adsorbate by finite differences in our DFT code, 4 runs (159 atoms): 1,561 to 3,709 s each on 16 vCPUs (AMD EPYC, Intel Xeon).", "rev-vdW-DF2 relaxation with a molecule's height held in our DFT code, with the learned potential PET-MAD choosing the steps (159 atoms): 384 s on 16 vCPUs (AMD EPYC)."]}